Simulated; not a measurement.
{"series": "Core levels after adsorption of iPrOH on the bare (110) faces of zinc-blende semiconductors", "what_changes": "the compound", "about": "These values are gathered from the members' own records, and the series may have further members that aren't given here. A pair of members is compared in the methods that have both. The methods disagree on it if two put it in opposite orders, each by more than any stated margin, and it's otherwise too close to tell if one is within that margin. Signs are counted likewise. A percentage is null where the mean size is within the margin. Agreement between methods doesn't show that they're right.", "quantities": [{"quantity": "O 1s binding energy from the clean face's vacuum level, in eV", "methods_and_checks": ["Plane-wave PAW DFT in VASP 6.6.1, as the difference of total energies with and without a core hole, corrected on a surface for the hole's periodic images. Each functional takes the same structure, which r²SCAN+rVV10 in our DFT code relaxed, mostly from a learned potential's proposal. Each element's binding energies are tied to one measured line, so the functionals' agreement on their size shows little, and it's their changes between members that test them. The runs have a frozen core, and on our test molecules r²SCAN's 2p shifts of Al, Si, P and S were on average 6 to 7% larger than all-electron PySCF's, by up to 0.6 eV, and some metals' were off by as large a share or more. A small shift whose initial- and final-state parts nearly cancel can be off by a larger one. A member with unlike atoms of an element gives the sort that its note names. Unless the quantity names an element, that atom can be of another element from one member to the next, as the one that binds comes first. Outside metals each face has its own zero, its vacuum level, so a change of binding energy between faces includes that of their potentials, and spectra wouldn't show it as it stands. Members can differ in their site and coverage, and their own records have the known errors."], "members": [{"member": "bare GaAs(110)", "note": "1s of O in iPrOH, bonded to H and C, and to Ga of the surface; its sort is unchecked against measurements", "r²SCAN": 538.24, "HSE06": 538.23, "PBEsol": 538.19}, {"member": "bare InP(110)", "note": "1s of O in iPrOH, bonded to H and C, and to In of the surface; its sort is unchecked against measurements", "r²SCAN": 537.84, "HSE06": 537.82, "PBEsol": 537.81}, {"member": "bare In₀.₅Ga₀.₅As(110)", "note": "1s of O in iPrOH, bonded to H and C, and to Ga of the surface; its sort is unchecked against measurements", "r²SCAN": 538.07, "HSE06": 538.07, "PBEsol": 538.03}], "agreement": {"margin": 0.1, "all methods": {"on_each_member's_sign": {"agree": 3, "disagree": 0}, "on_each_pair's_order": {"agree": 3, "disagree": 0}}, "HSE06 against r²SCAN": {"on_each_member's_sign": {"agree": 3, "disagree": 0}, "on_each_pair's_order": {"agree": 3, "disagree": 0}, "mean_difference": -0.01, "mean_absolute_difference_as_percent_of_the_mean_size": 0.0, "mean_absolute_difference_in_changes_between_members_as_percent_of_their_mean_size": 5.0}, "PBEsol against r²SCAN": {"on_each_member's_sign": {"agree": 3, "disagree": 0}, "on_each_pair's_order": {"agree": 3, "disagree": 0}, "mean_difference": -0.04, "mean_absolute_difference_as_percent_of_the_mean_size": 0.0, "mean_absolute_difference_in_changes_between_members_as_percent_of_their_mean_size": 5.0}}}, {"quantity": "shift from free iPrOH's O bonded to H and C, in eV", "methods_and_checks": ["Plane-wave PAW DFT in VASP 6.6.1, as the difference of total energies with and without a core hole, corrected on a surface for the hole's periodic images. Each functional takes the same structure, which r²SCAN+rVV10 in our DFT code relaxed, mostly from a learned potential's proposal. Each element's binding energies are tied to one measured line, so the functionals' agreement on their size shows little, and it's their changes between members that test them. The runs have a frozen core, and on our test molecules r²SCAN's 2p shifts of Al, Si, P and S were on average 6 to 7% larger than all-electron PySCF's, by up to 0.6 eV, and some metals' were off by as large a share or more. A small shift whose initial- and final-state parts nearly cancel can be off by a larger one. A member with unlike atoms of an element gives the sort that its note names. Unless the quantity names an element, that atom can be of another element from one member to the next, as the one that binds comes first. Outside metals each face has its own zero, its vacuum level, so a change of binding energy between faces includes that of their potentials, and spectra wouldn't show it as it stands. Members can differ in their site and coverage, and their own records have the known errors."], "members": [{"member": "bare GaAs(110)", "note": "1s of O in iPrOH, bonded to H and C, and to Ga of the surface; counted from free iPrOH's O bonded to H and C; its sort is unchecked against measurements", "r²SCAN": -0.26, "HSE06": -0.27, "PBEsol": -0.37}, {"member": "bare InP(110)", "note": "1s of O in iPrOH, bonded to H and C, and to In of the surface; counted from free iPrOH's O bonded to H and C; its sort is unchecked against measurements", "r²SCAN": -0.66, "HSE06": -0.67, "PBEsol": -0.76}, {"member": "bare In₀.₅Ga₀.₅As(110)", "note": "1s of O in iPrOH, bonded to H and C, and to Ga of the surface; counted from free iPrOH's O bonded to H and C; its sort is unchecked against measurements", "r²SCAN": -0.42, "HSE06": -0.43, "PBEsol": -0.54}], "agreement": {"margin": 0.1, "all methods": {"on_each_member's_sign": {"agree": 3, "disagree": 0}, "on_each_pair's_order": {"agree": 3, "disagree": 0}}, "HSE06 against r²SCAN": {"on_each_member's_sign": {"agree": 3, "disagree": 0}, "on_each_pair's_order": {"agree": 3, "disagree": 0}, "mean_difference": -0.01, "mean_absolute_difference_as_percent_of_the_mean_size": 2.2, "mean_absolute_difference_in_changes_between_members_as_percent_of_their_mean_size": 0.0}, "PBEsol against r²SCAN": {"on_each_member's_sign": {"agree": 3, "disagree": 0}, "on_each_pair's_order": {"agree": 3, "disagree": 0}, "mean_difference": -0.11, "mean_absolute_difference_as_percent_of_the_mean_size": 24.6, "mean_absolute_difference_in_changes_between_members_as_percent_of_their_mean_size": 5.0}}}, {"quantity": "C 1s binding energy from the clean face's vacuum level, in eV", "methods_and_checks": ["Plane-wave PAW DFT in VASP 6.6.1, as the difference of total energies with and without a core hole, corrected on a surface for the hole's periodic images. Each functional takes the same structure, which r²SCAN+rVV10 in our DFT code relaxed, mostly from a learned potential's proposal. Each element's binding energies are tied to one measured line, so the functionals' agreement on their size shows little, and it's their changes between members that test them. The runs have a frozen core, and on our test molecules r²SCAN's 2p shifts of Al, Si, P and S were on average 6 to 7% larger than all-electron PySCF's, by up to 0.6 eV, and some metals' were off by as large a share or more. A small shift whose initial- and final-state parts nearly cancel can be off by a larger one. A member with unlike atoms of an element gives the sort that its note names. Unless the quantity names an element, that atom can be of another element from one member to the next, as the one that binds comes first. Outside metals each face has its own zero, its vacuum level, so a change of binding energy between faces includes that of their potentials, and spectra wouldn't show it as it stands. Members can differ in their site and coverage, and their own records have the known errors."], "members": [{"member": "bare GaAs(110)", "note": "1s of C in iPrOH, bonded to H, O and 2 C; its sort is unchecked against measurements", "r²SCAN": 292.0, "HSE06": 292.06, "PBEsol": 291.94}, {"member": "bare InP(110)", "note": "1s of C in iPrOH, bonded to H, O and 2 C; its sort is unchecked against measurements", "r²SCAN": 291.83, "HSE06": 291.88, "PBEsol": 291.79}, {"member": "bare In₀.₅Ga₀.₅As(110)", "note": "1s of C in iPrOH, bonded to H, O and 2 C; its sort is unchecked against measurements", "r²SCAN": 291.86, "HSE06": 291.93, "PBEsol": 291.8}], "agreement": {"margin": 0.1, "all methods": {"on_each_member's_sign": {"agree": 3, "disagree": 0}, "on_each_pair's_order": {"agree": 2, "disagree": 0, "too_close_to_tell": 1}}, "HSE06 against r²SCAN": {"on_each_member's_sign": {"agree": 3, "disagree": 0}, "on_each_pair's_order": {"agree": 2, "disagree": 0, "too_close_to_tell": 1}, "mean_difference": 0.06, "mean_absolute_difference_as_percent_of_the_mean_size": 0.0, "mean_absolute_difference_in_changes_between_members_as_percent_of_their_mean_size": 11.8}, "PBEsol against r²SCAN": {"on_each_member's_sign": {"agree": 3, "disagree": 0}, "on_each_pair's_order": {"agree": 2, "disagree": 0, "too_close_to_tell": 1}, "mean_difference": -0.0533, "mean_absolute_difference_as_percent_of_the_mean_size": 0.0, "mean_absolute_difference_in_changes_between_members_as_percent_of_their_mean_size": 11.8}}}, {"quantity": "shift from free iPrOH's C bonded to H, O and 2 C, in eV", "methods_and_checks": ["Plane-wave PAW DFT in VASP 6.6.1, as the difference of total energies with and without a core hole, corrected on a surface for the hole's periodic images. Each functional takes the same structure, which r²SCAN+rVV10 in our DFT code relaxed, mostly from a learned potential's proposal. Each element's binding energies are tied to one measured line, so the functionals' agreement on their size shows little, and it's their changes between members that test them. The runs have a frozen core, and on our test molecules r²SCAN's 2p shifts of Al, Si, P and S were on average 6 to 7% larger than all-electron PySCF's, by up to 0.6 eV, and some metals' were off by as large a share or more. A small shift whose initial- and final-state parts nearly cancel can be off by a larger one. A member with unlike atoms of an element gives the sort that its note names. Unless the quantity names an element, that atom can be of another element from one member to the next, as the one that binds comes first. Outside metals each face has its own zero, its vacuum level, so a change of binding energy between faces includes that of their potentials, and spectra wouldn't show it as it stands. Members can differ in their site and coverage, and their own records have the known errors."], "members": [{"member": "bare GaAs(110)", "note": "1s of C in iPrOH, bonded to H, O and 2 C; counted from free iPrOH's C bonded to H, O and 2 C; its sort is unchecked against measurements", "r²SCAN": -0.26, "HSE06": -0.24, "PBEsol": -0.36}, {"member": "bare InP(110)", "note": "1s of C in iPrOH, bonded to H, O and 2 C; counted from free iPrOH's C bonded to H, O and 2 C; its sort is unchecked against measurements", "r²SCAN": -0.42, "HSE06": -0.42, "PBEsol": -0.51}, {"member": "bare In₀.₅Ga₀.₅As(110)", "note": "1s of C in iPrOH, bonded to H, O and 2 C; counted from free iPrOH's C bonded to H, O and 2 C; its sort is unchecked against measurements", "r²SCAN": -0.39, "HSE06": -0.37, "PBEsol": -0.5}], "agreement": {"margin": 0.1, "all methods": {"on_each_member's_sign": {"agree": 3, "disagree": 0}, "on_each_pair's_order": {"agree": 2, "disagree": 0, "too_close_to_tell": 1}}, "HSE06 against r²SCAN": {"on_each_member's_sign": {"agree": 3, "disagree": 0}, "on_each_pair's_order": {"agree": 2, "disagree": 0, "too_close_to_tell": 1}, "mean_difference": 0.0133, "mean_absolute_difference_as_percent_of_the_mean_size": 3.7, "mean_absolute_difference_in_changes_between_members_as_percent_of_their_mean_size": 12.5}, "PBEsol against r²SCAN": {"on_each_member's_sign": {"agree": 3, "disagree": 0}, "on_each_pair's_order": {"agree": 2, "disagree": 0, "too_close_to_tell": 1}, "mean_difference": -0.1, "mean_absolute_difference_as_percent_of_the_mean_size": 28.0, "mean_absolute_difference_in_changes_between_members_as_percent_of_their_mean_size": 12.5}}}, {"quantity": "shift from free iPrOH's C bonded to 3 H and C, in eV", "methods_and_checks": ["Plane-wave PAW DFT in VASP 6.6.1, as the difference of total energies with and without a core hole, corrected on a surface for the hole's periodic images. Each functional takes the same structure, which r²SCAN+rVV10 in our DFT code relaxed, mostly from a learned potential's proposal. Each element's binding energies are tied to one measured line, so the functionals' agreement on their size shows little, and it's their changes between members that test them. The runs have a frozen core, and on our test molecules r²SCAN's 2p shifts of Al, Si, P and S were on average 6 to 7% larger than all-electron PySCF's, by up to 0.6 eV, and some metals' were off by as large a share or more. A small shift whose initial- and final-state parts nearly cancel can be off by a larger one. A member with unlike atoms of an element gives the sort that its note names. Unless the quantity names an element, that atom can be of another element from one member to the next, as the one that binds comes first. Outside metals each face has its own zero, its vacuum level, so a change of binding energy between faces includes that of their potentials, and spectra wouldn't show it as it stands. Members can differ in their site and coverage, and their own records have the known errors."], "members": [{"member": "bare GaAs(110)", "note": "1s of C in iPrOH, bonded to 3 H and C; counted from free iPrOH's C bonded to 3 H and C (the mean of 2 such atoms, at 290.64 eV in r²SCAN, which lie from 290.56 to 290.73); its sort is unchecked against measurements", "r²SCAN": -0.41, "HSE06": -0.42, "PBEsol": -0.5}, {"member": "bare InP(110)", "note": "1s of C in iPrOH, bonded to 3 H and C; counted from free iPrOH's C bonded to 3 H and C (the one at 290.73 eV in r²SCAN, 1.52 Å from its heavy neighbour); its sort is unchecked against measurements. Of its like atoms that share a line, only the one with the hole gives the shift. They differ in the gas, so a step to another member can include a change of atom.", "r²SCAN": -0.74, "HSE06": -0.75, "PBEsol": -0.83}, {"member": "bare In₀.₅Ga₀.₅As(110)", "note": "1s of C in iPrOH, bonded to 3 H and C; counted from free iPrOH's C bonded to 3 H and C (the mean of 2 such atoms, at 290.64 eV in r²SCAN, which lie from 290.56 to 290.73); its sort is unchecked against measurements", "r²SCAN": -0.47, "HSE06": -0.48, "PBEsol": -0.56}], "agreement": {"margin": 0.1, "all methods": {"on_each_member's_sign": {"agree": 3, "disagree": 0}, "on_each_pair's_order": {"agree": 2, "disagree": 0, "too_close_to_tell": 1}}, "HSE06 against r²SCAN": {"on_each_member's_sign": {"agree": 3, "disagree": 0}, "on_each_pair's_order": {"agree": 2, "disagree": 0, "too_close_to_tell": 1}, "mean_difference": -0.01, "mean_absolute_difference_as_percent_of_the_mean_size": 1.9, "mean_absolute_difference_in_changes_between_members_as_percent_of_their_mean_size": 0.0}, "PBEsol against r²SCAN": {"on_each_member's_sign": {"agree": 3, "disagree": 0}, "on_each_pair's_order": {"agree": 2, "disagree": 0, "too_close_to_tell": 1}, "mean_difference": -0.09, "mean_absolute_difference_as_percent_of_the_mean_size": 16.7, "mean_absolute_difference_in_changes_between_members_as_percent_of_their_mean_size": 0.0}}}, {"quantity": "shift from the substrate's own line, of a surface atom that the species has changed, in eV", "methods_and_checks": ["Plane-wave PAW DFT in VASP 6.6.1, as the difference of total energies with and without a core hole, corrected on a surface for the hole's periodic images. Each functional takes the same structure, which r²SCAN+rVV10 in our DFT code relaxed, mostly from a learned potential's proposal. Each element's binding energies are tied to one measured line, so the functionals' agreement on their size shows little, and it's their changes between members that test them. The runs have a frozen core, and on our test molecules r²SCAN's 2p shifts of Al, Si, P and S were on average 6 to 7% larger than all-electron PySCF's, by up to 0.6 eV, and some metals' were off by as large a share or more. A small shift whose initial- and final-state parts nearly cancel can be off by a larger one. A member with unlike atoms of an element gives the sort that its note names. Unless the quantity names an element, that atom can be of another element from one member to the next, as the one that binds comes first. Outside metals each face has its own zero, its vacuum level, so a change of binding energy between faces includes that of their potentials, and spectra wouldn't show it as it stands. Members can differ in their site and coverage, and their own records have the known errors."], "members": [{"member": "bare GaAs(110)", "note": "2p3/2 of surface Ga bonded to 3 As, and to O of the species; its sort is unchecked against measurements", "r²SCAN": 0.17, "HSE06": 0.18, "PBEsol": 0.16}, {"member": "bare InP(110)", "note": "3d5/2 of surface In bonded to 3 P, and to O of the species; its sort is unchecked against measurements", "r²SCAN": 0.13, "HSE06": 0.13, "PBEsol": 0.11}, {"member": "bare In₀.₅Ga₀.₅As(110)", "note": "2p3/2 of surface Ga bonded to 3 As, and to O of the species; its sort is unchecked against measurements", "r²SCAN": 0.11, "HSE06": 0.12, "PBEsol": 0.1}], "agreement": {"margin": 0.1, "all methods": {"on_each_member's_sign": {"agree": 2, "disagree": 0, "too_close_to_tell": 1}, "on_each_pair's_order": {"agree": 0, "disagree": 0, "too_close_to_tell": 3}}, "HSE06 against r²SCAN": {"on_each_member's_sign": {"agree": 3, "disagree": 0}, "on_each_pair's_order": {"agree": 0, "disagree": 0, "too_close_to_tell": 3}, "mean_difference": 0.00667, "mean_absolute_difference_as_percent_of_the_mean_size": 4.9, "mean_absolute_difference_in_changes_between_members_as_percent_of_their_mean_size": null}, "PBEsol against r²SCAN": {"on_each_member's_sign": {"agree": 2, "disagree": 0, "too_close_to_tell": 1}, "on_each_pair's_order": {"agree": 0, "disagree": 0, "too_close_to_tell": 3}, "mean_difference": -0.0133, "mean_absolute_difference_as_percent_of_the_mean_size": 9.8, "mean_absolute_difference_in_changes_between_members_as_percent_of_their_mean_size": null}}}]}